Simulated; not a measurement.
{"formula": "Nd3Co4Sn13", "space_group": "Pm-3n", "property": "electric field gradients and quadrupole couplings", "method": {"name": "r²SCAN", "program": "our DFT code", "known_error": "In our tests on 74 crystals, 83 quadrupole couplings of various elements lay typically 10% from the measured ones, and within 25% four times in five, though small ones can be far off."}, "notes": ["The gradients are for atoms at rest. Vzz is the tensor's principal value of largest size. A coupling is the size of eQVzz/h, for the isotope's tabulated quadrupole moment Q (Stone, IAEA, INDC(NDS)-0833, 2021). A site's number counts its element's sites in the structure's order.", "Spin–orbit coupling is left out, which can move the gradients at and beside Sn. In our tests it moved some heavy elements' by next to nothing, and Bi's in Bi₂Se₃ by over half.", "In our tests on five metals of lanthanides with 4f in the core, each relaxed in both codes, our DFT code's and VASP's gradients at atoms other than the lanthanide and Pt differed by up to a quarter, and small ones and their asymmetries by more.", "Any hyperfine field from the 4f moments of Nd is left out.", "The remaining notes are on the crystal's structure and ground state.", "Nd is calculated as trivalent, with its 4f electrons held in the core, so their moment and levels are left out. Its PAW file is pslibrary's, regenerated with an added f projector that was set by agreement with VASP.", "r²SCAN puts the magnetic metals Cr, Fe and Co too low in energy beside many of their compounds, so one that has been made can seem unstable, most of all where that element is among its competing phases. r²SCAN puts grey tin, the reference for Sn, about 0.1 eV per atom too far below white tin, the metal (against the real difference in Mehl et al., arXiv:2010.07168). So a metal's formation energy can be about 0.1 eV too high for each Sn atom, as our fit to measured intermetallics also finds, with a wide scatter. That changes its energy above the hull only where elemental Sn is a competing phase.", "The ground state's values with spin–orbit coupling are our DFT code's without it, plus the changes that VASP finds in r²SCAN, since our DFT code can't add it with our PAW files that hold 4f electrons in the core."], "caution": "Some of these results are doubtful; see the notes after them.", "values": {"sites": {"Nd": {"Vzz_1e21_V_per_m2": null}, "Co": {"Vzz_1e21_V_per_m2": 1.59, "asymmetry": 0.0, "Vzz_axis": "along ⟨111⟩", "isotope": "59Co", "quadrupole_coupling_size_MHz": 16.1, "highest_NQR_line_MHz": 3.46}, "Sn1": {"Vzz_1e21_V_per_m2": 0.0}, "Sn2": {"Vzz_1e21_V_per_m2": 20.7, "asymmetry": 0.57}}}, "structure": {"cell": {"a": 9.577}, "sites": [["Nd", "6c", 0.25, 0, 0.5], ["Co", "8e", 0.25, 0.25, 0.25], ["Sn", "2a", 0, 0, 0], ["Sn", "24k", 0, 0.1579, 0.3022]], "relaxed_in": "r²SCAN", "starting_structure": "a calculated one from the Materials Project"}, "ground_state": {"method": "r²SCAN", "program": "our DFT code", "energy_above_hull_meV_per_atom": 38, "magnetic_order_without_4f_moments": "none"}, "notes_on_the_results": {"notes": ["In 10²¹ V/m², Vzz comes out as +9.28 (asymmetry 0.00) at Nd. That isn't given as a value, since the 4f electrons are frozen as a round shell, which leaves out their own gradient.", "Among the atoms of Co, Vzz lies along 4 different directions.", "By Löwdin's projections, Co's d orbitals hold 8.07 electrons, and dxy + dx²−y² − (dxz + dyz)/2 − dz² is +0.06, with z along the axis of Vzz. These counts move charge from anions to cations, so they compare only between sites with like neighbours, and to about 0.03 electron. A positive imbalance makes Vzz more positive, but uneven p orbitals, which aren't counted, often outweigh it.", "At Sn2, a coarser mesh of k-points may change the gradient by up to a quarter, or by 0.04 × 10²¹ V/m² where it is small."]}, "run_times": {"this_property": ["Our DFT code, r²SCAN single point with electric field gradients, 2 runs (40 atoms): 27 s (54 k-points) and 51 s (128 k-points) on 16 vCPUs (Intel Xeon).", "Our DFT code, r²SCAN single point (40 atoms, 108 k-points): 44 s on 16 vCPUs (Intel Xeon).", "Together these used 33 vCPU-minutes."]}}